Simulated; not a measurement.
{"formula": "Sr2Pt3Au4", "space_group": "Fmmm", "property": "Bader charges", "method": {"name": "r²SCAN, with Bader's analysis of the density", "program": "our DFT code", "known_error": "In our tests on over 100 crystals, our DFT code's and VASP's mean charges of an element differed by 0.01 e in the median, and by about 0.3 e at most, in perchlorates, where our DFT code's match a calculation with all the electrons."}, "notes": ["A Bader charge is not an oxidation state: in a salt it's usually smaller, and in an alloy it also counts how the atoms share the space.", "Our own script averages the atoms' charges, and gives any maximum of the density on a bond between two like atoms of a non-metal or metalloid to those atoms.", "Electrons between the atoms, as in an electride, count as an atom's unless the density has a maximum there.", "The values leave out spin–orbit coupling."], "values": {"mean_charges_e": {"Sr": 1.43, "Pt": -0.44, "Au": -0.38}, "mean_basin_volumes_Å3": {"Sr": 16.5, "Pt": 19.7, "Au": 22.3}}, "structure": {"cell": {"a": 5.498, "b": 9.447, "c": 13.953}, "sites": [["Sr", "8i", 0, 0, 0.3712], ["Pt", "4a", 0, 0, 0], ["Pt", "8e", 0.25, 0.25, 0], ["Au", "16m", 0, 0.1667, 0.1694]], "relaxed_in": "r²SCAN", "starting_structure": "a calculated one from the Alexandria database"}, "ground_state": {"method": "r²SCAN", "program": "our DFT code", "energy_above_hull_meV_per_atom": 27, "magnetic_order": "none"}, "run_times": {"this_property": ["Our DFT code, r²SCAN single point with Bader charges (9 atoms, 480 k-points): 42 s on 4 vCPUs (AMD EPYC)."]}}